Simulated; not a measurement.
{"title": "On fluorinated rutile SnO₂(110), with 9.3 F per nm², one Sn atom takes 2 C₂H₅ in exchange for the surface's halide", "sort": "ligand exchange", "process": "A model of a step in thermal atomic layer etching. Materials and reagents are varied systematically, so this pair needn't be a known or workable etch.", "surface": "fluorinated rutile SnO₂(110), with 9.3 F per nm². The reacting atom is one of the top Sn atoms, chosen for its bonds to F. It starts with 5 O and 1 F as neighbours, of which 1 F is terminal.", "notation": "Each energy is that of its equation's right side less the left, so it's negative where energy is released. What isn't in square brackets is a gas.", "series": [{"series": "On fluorides and fluorinated surfaces, a metal atom takes 2 C₂H₅ in exchange for the surface's halide", "what_changes": "the surface", "here": "fluorinated rutile SnO₂(110), with 9.3 F per nm²"}, {"series": "On fluorinated rutile SnO₂(110), with 9.3 F per nm², one Sn atom takes 2 of an anionic ligand in exchange for the surface's halide", "what_changes": "the ligand", "here": "C₂H₅"}, {"series": "On fluorinated rutile SnO₂(110), with 9.3 F per nm², one Sn atom takes one C₂H₅ after another", "what_changes": "their number", "here": 2}], "method": {"slab": "The slab was cut from the bulk crystal, with 4 trilayers, of which the lowest 2 are held. Some of the top layer's O were each exchanged for two F, at places that were sought with the learned potential PET-MAD and ranked in r²SCAN+rVV10. Its back has the same ending, which is held too. For this record DFT relaxed all but the 78 held atoms of the slab's 156 (Sn₄₈O₈₄F₂₄), in a periodic cell of 11.71 by 11.71 Å at 70° (1.29 nm²) that is 35 Å high.", "dft": "Plane-wave PAW DFT in our DFT code, with a cutoff of 570 eV (around which the plane waves fade out), the Γ point alone, Gaussian smearing of 0.02 eV and a dipole correction. Each gas is one molecule in a box, at the same cutoff. Structures were converged on r²SCAN+rVV10's own forces, to 0.03 eV/Å unless a doubt says otherwise, by our optimiser, in which a learned potential only chooses the next point. Each energy is then a single point with a search for lower electronic states, magnetic ones included. The values in HSE06-D3(BJ), rev-vdW-DF2, RPBE and ωB97M-V are such single points on r²SCAN+rVV10's structures, and not those methods' own minima or saddles. RPBE has no dispersion term, so can put a state that dispersion binds, as it does a large adsorbed molecule, far too high.", "search": "Each changed surface was searched with the potential PET-MAD-S 1.6, learned from r²SCAN without spin, with D3(BJ) added, in 144 to 768 relaxations from random starts, short hot dynamics, ligands placed anew and hops of anions. Only forms in which every ligand is whole and bonded to the reacting atom, and no other metal atom has moved by over 1.6 Å, were counted. Those counts include a deeper search, from new starts and with more moves of anions, for the surface with 2 C₂H₅ on its Sn atom and 2 F fewer and the surface without its Sn atom and 4 F. The vacancy was also searched without the limit on moves, which gained 0.1 eV at most. More starts were then made from these states' forms and their relatives' (with other ligands, or more or fewer, on this slab or a like one), and most were first relaxed and ranked with a second learned potential. Such a start led DFT to the given form of [the surface with 2 C₂H₅ on its Sn atom and 2 F fewer]. This record's counts and times leave out that ranking, and the starts that weren't kept. Molecules' shapes and spins were searched with the learned potential OrbMol-v2. DFT relaxed the lowest one or few of each, and its own lowest is given. A lower form may exist."}, "known_errors": ["This sort missed our check against the temperatures at which chlorosilanes and TiCl₄ begin to etch fluoride powders, which tests only an order. Over 17 cases, the energy of an atom's whole removal from one flat face in r²SCAN+rVV10 put 28 of 38 like pairs (74%) in the measured order, where the mark was 75% and chance gives 50%. Those cases rest on seven slabs, and no other ligand or sort of surface was tested.", "A search with twice the effort and another seed led DFT to a form of one of the changed surfaces over 0.1 eV lower in 11 of 46 repeated cases (by up to 1.33 eV). Those repeats were made without any deeper search. On halides, slabs with 1.5 to 2.1 times the atoms changed 12 cases' energies by 0.076 eV on average (2.1% of their mean size), and by at most 0.22. VASP, on the same structures and where it found the same total moments, changed 26 cases' energies by 0.035 eV on average (1.3% of their mean size), and by at most 0.18. A finer k-mesh changed 24 cases' energies by 0.007 eV on average (0.2% of their mean size), and by at most 0.08.", "With two or more ligands on the atom, one search alone can miss a far lower form. ", "Molecules and crystals passed our check of the changes between like cases, against measured or tabulated enthalpies, which include the vibrations that these energies lack. r²SCAN+rVV10's mean errors, with their shares of the enthalpies' mean size, were 0.17 eV (5%) for 19 sublimations of halides, 0.10 eV (9%) for 13 gaseous dimers and adducts, 0.31 eV (33%) for 9 gas reactions that each exchange two to four F for Cl (half of it from InF₃ alone) and 0.33 eV (35%) for 4 reactions that form gaseous acetylacetonates. In the first two groups its values mostly lie above the enthalpies. On r²SCAN+rVV10's structures the four shares were 4, 8, 50 and 52% in HSE06-D3(BJ); 11, 10, 39 and 46% in rev-vdW-DF2; 43, 42, 41 and 53% in RPBE; 4, 5, 35 and 24% in ωB97M-V.", "Energies are electronic ones, extrapolated to no smearing, with no zero-point, thermal or entropy terms and no spin–orbit coupling. They hold for this slab and coverage, and the slab's size wasn't varied for this case.", "These are differences between minima. No barrier was calculated, nor any decomposition of the ligands, and each gas is the one written molecule, though some would condense or form larger ones."], "doubts": ["Binding on this face changes with the number of layers. On the bare slab, split water is bound about 0.1 eV (6%) more weakly than with five or six."], "values": [{"quantity": "energy to take up the last ligand from its acid", "definition": "[the surface with 1 C₂H₅ on its Sn atom and 1 F fewer] + C₂H₆ → [the surface with 2 C₂H₅ on its Sn atom and 2 F fewer] + HF", "eV": {"r²SCAN+rVV10": 2.96, "HSE06-D3(BJ)": 2.67, "rev-vdW-DF2": 2.4, "RPBE": 1.91}, "agreement": "The 3 methods with dispersion agree on the sign, and span 0.56 eV, or 19% of r²SCAN+rVV10's value. RPBE, without dispersion, has the same sign as r²SCAN+rVV10."}, {"quantity": "energy for the atom to leave with its ligands", "definition": "[the surface with 2 C₂H₅ on its Sn atom and 2 F fewer] → [the surface without its Sn atom and 4 F] + SnF₂(C₂H₅)₂", "eV": {"r²SCAN+rVV10": 3.62, "HSE06-D3(BJ)": 3.61, "rev-vdW-DF2": 2.92, "RPBE": 1.18, "ωB97M-V": 3.7}, "agreement": "The 4 methods with dispersion agree on the sign, and span 0.78 eV, or 22% of r²SCAN+rVV10's value. RPBE, without dispersion, has the same sign as r²SCAN+rVV10."}, {"quantity": "energy for the atom to leave as its plain halide", "definition": "[the starting surface] → [the surface without its Sn atom and 4 F] + SnF₄", "eV": {"r²SCAN+rVV10": 5.96, "HSE06-D3(BJ)": 5.73, "rev-vdW-DF2": 4.69, "RPBE": 2.67, "ωB97M-V": 5.98}, "agreement": "The 4 methods with dispersion agree on the sign, and span 1.29 eV, or 22% of r²SCAN+rVV10's value. RPBE, without dispersion, has the same sign as r²SCAN+rVV10."}, {"quantity": "energy of the whole removal from this site", "definition": "[the starting surface] + 2 C₂H₆ → [the surface without its Sn atom and 4 F] + SnF₂(C₂H₅)₂ + 2 HF", "eV": {"r²SCAN+rVV10": 7.04, "HSE06-D3(BJ)": 6.55, "rev-vdW-DF2": 5.58, "RPBE": 3.76, "ωB97M-V": 6.91}, "agreement": "The 4 methods with dispersion agree on the sign, and span 1.46 eV, or 21% of r²SCAN+rVV10's value. RPBE, without dispersion, has the same sign as r²SCAN+rVV10."}, {"quantity": "energy to take up the last ligand from another reagent", "definition": "[the surface with 1 C₂H₅ on its Sn atom and 1 F fewer] + Zn(C₂H₅)₂ → [the surface with 2 C₂H₅ on its Sn atom and 2 F fewer] + ZnF(C₂H₅)", "eV": {"r²SCAN+rVV10": 1.64, "HSE06-D3(BJ)": 1.45, "rev-vdW-DF2": 1.14, "RPBE": 0.63}, "agreement": "The 3 methods with dispersion agree on the sign, and span 0.50 eV, or 30% of r²SCAN+rVV10's value. RPBE, without dispersion, has the same sign as r²SCAN+rVV10."}, {"quantity": "energy of the whole removal from this site by that reagent", "definition": "[the starting surface] + 2 Zn(C₂H₅)₂ → [the surface without its Sn atom and 4 F] + SnF₂(C₂H₅)₂ + 2 ZnF(C₂H₅)", "eV": {"r²SCAN+rVV10": 4.4, "HSE06-D3(BJ)": 4.12, "rev-vdW-DF2": 3.05, "RPBE": 1.2, "ωB97M-V": 4.39}, "agreement": "The 4 methods with dispersion agree on the sign, and span 1.35 eV, or 31% of r²SCAN+rVV10's value. RPBE, without dispersion, has the same sign as r²SCAN+rVV10."}], "notes": ["In the search for the surface with 1 C₂H₅ on its Sn atom and 1 F fewer, the learned potential met a form 0.32 eV below its own lowest, in which a ligand broke up or bonded to another atom than a metal's, and which DFT didn't calculate. That form was passed over, so the state may be metastable.", "In the search for the surface with 2 C₂H₅ on its Sn atom and 2 F fewer, the learned potential met a form 2.96 eV below the given one, in which a ligand broke up or bonded to another atom than a metal's, and which DFT didn't calculate. That form was passed over, so the state may be metastable.", "With 2 C₂H₅, 2 of the surface's own O have changed site. That state's energy includes this, on which the methods can differ much.", "With 2 C₂H₅, the Sn atom has moved 2.8 Å from its site, and is already partly removed."], "states": {"about": "All of these are r²SCAN+rVV10's, unless a key names another method. An atom's number is its place in the cell, and a bonded neighbour is any atom within about 1.3 times the sum of the covalent radii. A slab's gap and edges are those of the whole thin slab at its k-points, surface states and underside included, so they aren't the material's own. Where a molecule has no bound empty level, its LUMO is a state of its box. The dipole is the whole cell's, and is positive where its positive end is on top. Numbers differ from state to state. Positions are those of the reacting atom, its ligands and their bonded neighbours, or of the atoms around a vacancy, with the vacuum along +z.", "each": [{"state": "the starting surface", "formula": "Sn₄₈O₈₄F₂₄", "bonded_neighbours_Å": {"Sn139": "F151 1.90, O109 2.09, O123 2.09, O131 2.09, O127 2.09, O121 2.09"}, "bonds_that_tie_it_to_the_surface_Å": {"Sn139": [2.09, 2.09, 2.09, 2.09, 2.09]}, "bader_charges_e": {"Sn139": 2.65}, "gap_eV": {"r²SCAN+rVV10": 2.17, "HSE06-D3(BJ)": 3.29}, "band_edges_from_the_vacuum_eV": {"r²SCAN+rVV10": {"highest_filled": -9.93, "lowest_empty": -7.76}, "HSE06-D3(BJ)": {"highest_filled": -10.93, "lowest_empty": -7.64}}, "dipole_e_Å": -0.01, "positions_Å": "O109 7.16 0.92 16.07; O121 9.24 0.74 18.04; O123 6.62 -1.09 18.04; O127 5.08 1.10 18.04; O131 7.70 2.94 18.04; Sn139 7.16 0.92 18.15; F151 7.16 0.92 20.05"}, {"state": "the surface with 1 C₂H₅ on its Sn atom and 1 F fewer", "formula": "Sn₄₈C₂H₅O₈₄F₂₃", "other_starts_relaxed_by_dft_lie_higher_by_eV": [0.0], "bonded_neighbours_Å": {"Sn139": "O123 2.14, O121 2.14, O127 2.15, O131 2.15, O109 2.16, C156 2.17"}, "bonds_that_tie_it_to_the_surface_Å": {"Sn139": [2.14, 2.14, 2.15, 2.15, 2.16]}, "ligands'_bonds_to_metal_atoms_Å": ["C₂H₅: C156–Sn139 2.17"], "rise_from_its_starting_place_Å": 0.14, "bader_charges_e": {"Sn139": 2.26, "C156": -0.32, "sum over the ligands": -0.11}, "gap_eV": {"r²SCAN+rVV10": 1.13, "HSE06-D3(BJ)": 1.77}, "dipole_e_Å": 0.54}, {"state": "the surface with 2 C₂H₅ on its Sn atom and 2 F fewer", "formula": "Sn₄₈C₄H₁₀O₈₄F₂₂", "other_starts_relaxed_by_dft_lie_higher_by_eV": [0.5, 0.51, 0.52, 0.55], "bonded_neighbours_Å": {"Sn139": "O127 2.11, O123 2.17, C155 2.13, C162 2.15, F150 2.41"}, "bonds_that_tie_it_to_the_surface_Å": {"Sn139": [2.11, 2.17, 2.41]}, "ligands'_bonds_to_metal_atoms_Å": ["C₂H₅: C155–Sn139 2.13", "C₂H₅: C162–Sn139 2.15"], "rise_from_its_starting_place_Å": 2.16, "bader_charges_e": {"Sn139": 1.89, "C155": -0.34, "C162": -0.34, "sum over the ligands": -0.36}, "gap_eV": {"r²SCAN+rVV10": 1.52, "HSE06-D3(BJ)": 2.23}, "band_edges_from_the_vacuum_eV": {"r²SCAN+rVV10": {"highest_filled": -7.24, "lowest_empty": -5.72}, "HSE06-D3(BJ)": {"highest_filled": -7.78, "lowest_empty": -5.56}}, "dipole_e_Å": 1.47, "positions_Å": "O123 5.26 3.47 19.34; O127 4.88 1.10 18.36; Sn139 5.53 1.55 20.31; F150 4.81 -0.73 20.09; C155 7.52 0.88 20.68; C156 7.54 -0.17 21.79; H157 8.10 1.77 20.92; H158 7.87 0.48 19.73; H159 8.57 -0.52 21.93; H160 7.19 0.23 22.74; H161 6.94 -1.03 21.53; C162 4.00 1.81 21.79; C163 3.52 3.25 21.97; H164 4.45 1.41 22.70; H165 3.20 1.13 21.51; H166 3.01 3.64 21.10; H167 4.34 3.93 22.20; H168 2.82 3.30 22.80"}, {"state": "C₂H₆", "formula": "C₂H₆", "bonded_neighbours_Å": {"H1": "C2 1.09"}, "bader_charges_e": {"H1": -0.02, "C2": 0.06}}, {"state": "HF", "formula": "HF", "bonded_neighbours_Å": {"H1": "F2 0.92"}, "bader_charges_e": {"H1": 0.72, "F2": -0.72}}, {"state": "the surface without its Sn atom and 4 F", "formula": "Sn₄₇O₈₄F₂₀", "other_starts_relaxed_by_dft_lie_higher_by_eV": [0.21, 0.46], "bonded_neighbours_Å": {"O109": "Sn85 1.97, Sn90 1.98", "O121": "Sn135 1.94, Sn143 1.95", "O131": "Sn136 1.94, Sn143 1.95", "O123": "Sn139 1.95, Sn133 1.95", "O127": "Sn139 1.95, Sn134 1.95", "Sn139": "O123 1.95, O127 1.95, O110 2.01, O126 2.16, O129 2.16", "Sn143": "O131 1.95, O121 1.95, O111 2.01, O122 2.11, O132 2.11", "Sn133": "O123 1.95, O128 2.04, O117 2.05, O115 2.06, F144 2.09, F149 2.15"}, "gap_eV": {"r²SCAN+rVV10": 1.68, "HSE06-D3(BJ)": 2.74}, "dipole_e_Å": 1.01, "positions_Å": "O109 7.17 0.92 16.01; O121 9.44 0.78 18.42; O123 6.51 -1.29 18.44; O127 4.86 1.07 18.44; O131 7.81 3.11 18.42; Sn133 7.75 -2.73 18.02; Sn139 4.66 -0.83 18.03; Sn143 9.67 2.67 18.02"}, {"state": "SnF₂(C₂H₅)₂", "formula": "SnC₄H₁₀F₂", "bonded_neighbours_Å": {"Sn1": "F3 1.94, F2 1.94, C11 2.14, C4 2.14"}, "bader_charges_e": {"Sn1": 2.0, "F2": -0.75, "F3": -0.75, "C4": -0.34, "C11": -0.34}, "homo_lumo_gap_eV": {"r²SCAN+rVV10": 5.75, "HSE06-D3(BJ)": 6.42}, "positions_Å": "Sn1 9.46 8.46 8.60; F2 9.69 7.16 7.18; F3 8.26 7.51 9.78; C4 8.21 9.96 7.71; C5 6.97 9.30 7.12; H6 8.80 10.47 6.95; H7 7.96 10.68 8.49; H8 6.39 8.78 7.89; H9 7.23 8.57 6.35; H10 6.32 10.05 6.66; C11 11.33 8.42 9.64; C12 11.67 6.98 10.01; H13 11.23 9.06 10.52; H14 12.08 8.87 8.99; H15 10.91 6.54 10.66; H16 12.62 6.94 10.55; H17 11.76 6.35 9.13"}, {"state": "SnF₄", "formula": "SnF₄", "bonded_neighbours_Å": {"Sn1": "F5 1.88, F4 1.88, F2 1.88, F3 1.88"}, "bader_charges_e": {"Sn1": 2.72, "F5": -0.68}}, {"state": "Zn(C₂H₅)₂", "formula": "ZnC₄H₁₀", "bonded_neighbours_Å": {"Zn1": "C2 1.93, C9 1.93"}, "bader_charges_e": {"Zn1": 0.78, "C9": -0.31}}, {"state": "ZnF(C₂H₅)", "formula": "ZnC₂H₅F", "bonded_neighbours_Å": {"Zn1": "F2 1.74, C3 1.90"}, "bader_charges_e": {"Zn1": 0.99, "F2": -0.72, "C3": -0.27}}]}, "run_times": ["r²SCAN+rVV10 relaxation in our DFT code, with the learned potential PET-MAD choosing the steps, 13 runs (151 to 168 atoms): 72 to 508 s each on 16 vCPUs (AMD EPYC, AMD EPYC 9755, Intel Xeon).", "r²SCAN+rVV10 single point in our DFT code, with a search for lower electronic states, 13 runs (151 to 168 atoms): 98 to 405 s each on 16 vCPUs (AMD EPYC, AMD EPYC 9755, Intel Xeon, Intel Xeon Platinum 8488C).", "search for low forms with the learned potential PET-MAD and D3(BJ), 7 runs (151 to 168 atoms): 2,344 to 5,956 s each on 16 vCPUs (AMD EPYC, Intel Xeon).", "search for low forms with the learned potential PET-MAD and D3(BJ) (156 atoms): 2,001 s on 32 vCPUs (Intel Xeon).", "rev-vdW-DF2 single point in our DFT code, with a search for lower electronic states, 5 runs (151 to 168 atoms): 67 to 197 s each on 16 vCPUs (AMD EPYC, AMD EPYC 9755, Intel Xeon).", "RPBE single point in our DFT code, with a search for lower electronic states, 5 runs (151 to 168 atoms): 55 to 124 s each on 16 vCPUs (AMD EPYC, AMD EPYC 9755, Intel Xeon).", "HSE06-D3(BJ) single point in our DFT code, with a search for lower electronic states (156 atoms): 15 s on one H200.", "ωB97M-V single point in our DFT code, with a search for lower electronic states (156 atoms): 35 s on one H200.", "HSE06-D3(BJ) single point in our DFT code, with a search for lower electronic states, 2 runs (162 to 168 atoms): 21 s each on one H100.", "ωB97M-V single point in our DFT code, with a search for lower electronic states (168 atoms): 44 s on one H100.", "search for a molecule's low forms with the learned potential OrbMol-v2, 6 runs (2 to 17 atoms): 11 to 66 s each on 8 vCPUs (AMD EPYC, Intel Xeon).", "r²SCAN+rVV10 relaxation of a molecule in our DFT code, with the learned potential OrbMol-v2 choosing the steps, 6 runs (2 to 17 atoms): 12 to 42 s each on 16 vCPUs (AMD EPYC, Intel Xeon).", "r²SCAN+rVV10 single point of a molecule in our DFT code, with a search for lower electronic states, 6 runs (2 to 17 atoms): 32 to 175 s each on 8 vCPUs (AMD EPYC, Intel Xeon).", "rev-vdW-DF2 single point of a molecule in our DFT code, with a search for lower electronic states, 6 runs (2 to 17 atoms): 18 to 162 s each on 8 vCPUs (AMD EPYC, Intel Xeon).", "RPBE single point of a molecule in our DFT code, with a search for lower electronic states, 6 runs (2 to 17 atoms): 9 to 105 s each on 8 vCPUs (AMD EPYC, Intel Xeon).", "HSE06-D3(BJ) single point of a molecule in our DFT code, with a search for lower electronic states, 2 runs (2 to 8 atoms): 19 to 24 s each on 8 vCPUs (AMD EPYC).", "ωB97M-V single point of a molecule in our DFT code, with a search for lower electronic states, 2 runs (2 to 8 atoms): 65 to 66 s each on 8 vCPUs (AMD EPYC).", "HSE06-D3(BJ) single point in our DFT code, with a search for lower electronic states, 2 runs (151 atoms): 732 to 964 s each on 16 vCPUs (AMD EPYC, Intel Xeon).", "ωB97M-V single point in our DFT code, with a search for lower electronic states, 2 runs (151 atoms): 1,204 to 1,850 s each on 16 vCPUs (AMD EPYC, Intel Xeon).", "HSE06-D3(BJ) single point of a molecule in our DFT code, with a search for lower electronic states (17 atoms): 12 s on one H100.", "ωB97M-V single point of a molecule in our DFT code, with a search for lower electronic states (17 atoms): 19 s on one H100.", "HSE06-D3(BJ) single point of a molecule in our DFT code, with a search for lower electronic states, 3 runs (5 to 15 atoms): 10 to 13 s each on one H200.", "ωB97M-V single point of a molecule in our DFT code, with a search for lower electronic states, 3 runs (5 to 15 atoms): 13 to 20 s each on one H200."]}